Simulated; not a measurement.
{"material": "amorphous SiO₂/largely crystalline HfO₂ with an oxide layer of 50% B and 50% Ra", "family": "dipole layers between amorphous silica and largely crystalline hafnia", "design": {"dopant": "Ra", "codopant": "B", "share": 50}, "added_cations_1e14_per_cm2": {"B": 3.63, "Ra": 3.63}, "method": "Learned potentials made this structure. NEP89 quenched the two films, and PET-MAD relaxed them, and then, with every mass set to 25 u, melted the middle of the stack at 5000 K, held it at 3200 K for 4.5 ps, cooled it to 1400 K in 9 ps and then to 100 K, and relaxed it. r²SCAN at 500 eV (PAW, Γ point, dipole correction) then relaxed it for up to 12 steps, towards 0.12 eV/Å. Atoms tagged 0 stayed where the potentials put them, and those tagged 2 moved as one body. The undoped stacks' and crystalline oxides' values were calculated beforehand in the DFT code, with the same PAW files. A threshold shift is the vacuum step of a blank, which is the same stack with a layer of HfO₂, less this stack's.", "check_against_measurements": "This method missed its check: for six elements, differences between mean shifts were 0.32 V off, where 0.25 was allowed and predicting no change gives 0.44. That supports a large change's direction, and not its size. The other quantities are unchecked. No measured shift was compared for B. No measured shift was compared for Ra.", "limits": "There is no silicon channel, gate metal or fixed charge, and the layer was put at the interface by hand. The potentials have no explicit long-range electrostatics. PET-MAD's energies favour large dipoles more than r²SCAN's do, so it probably exaggerates differences between layers. The slab's free faces can set its gap. The melt's height is fixed by an assumed volume for each oxide, which the added thickness mostly repeats.", "note": "This is one small glass. Its step scatters from glass to glass by 0.6 to 1.2 V, depending on the layer, so only the mean of many is a prediction. A state's shares are as the DFT code divides it among the atoms, and another division would give other shares.", "zero_of_the_shifts": "The blank only adds HfO₂ to HfO₂, which should shift nothing, yet its vacuum step lies 0.26 ± 0.05 V from that of the stack with no layer, for an unknown cause. So the zero of these shifts is unsure by about that much, and those from the blank were mostly more negative than the measured ones.", "threshold_shift_of_all_cells_V": {"mean": -0.933, "standard_error": 0.08, "cells": 128, "mean_from_the_stack_with_no_layer": -0.669}, "r2SCAN": {"vacuum_step_hafnia_less_silica_eV": -2.227, "slab_gap_eV": 2.506, "highest_filled_state_shares": {"O": 0.92, "Si": 0.04, "Hf": 0.0, "Ra": 0.04, "B": 0.0}, "lowest_empty_state_shares": {"O": 0.47, "Si": 0.0, "Hf": 0.53, "Ra": 0.0, "B": 0.0}, "threshold_shift_V": 0.861, "largest_force_left_eV_per_angstrom": 0.112, "dopants": {"B": {"effective_coordination_number": 2.87, "oxygen_bond_angstrom": 1.371, "share_of_its_oxygens_on_Si": 0.55, "share_of_its_oxygens_on_Hf": 0.36}, "Ra": {"effective_coordination_number": 6.05, "oxygen_bond_angstrom": 2.776, "share_of_its_oxygens_on_Si": 0.44, "share_of_its_oxygens_on_Hf": 0.68}}, "Si_O_Si_bridges": 41, "oxygens_on_one_Si": 14, "O_O_bonds": 0}, "structure_from_the_learned_potentials": {"cell_angstrom": [10.5, 10.5, 29.0], "elements": "O O O O O Si Si O Si Si Si Si O O O O O O Si O O O Si O Si Si O Si Si O O O O O O Si O O O O Si O O O O Si Si Si O O O Si Si Si O O O O O O O Si O O O Si O O Si Si O O Hf O O O Hf Hf O O O O Hf O O Hf O O Hf O Hf O O O Hf O O O O O Hf Hf O O O O O O O Hf O O O O O O O Hf Hf Hf Hf O O O O O Hf O O Hf Hf O O Hf Hf O O Hf Hf O Hf Hf O O O O O O Ra B O O O Ra O B O Ra Ra B O B", "tags": "000111011101001011000011101100111010001100010100101011000010011110001111122112112121112111222211122221122222211211121122211122222212112112111221111111111111111111", "positions_angstrom": [[0.65, 7.372, 8.48], [7.923, 1.244, 8.708], [8.606, 9.774, 5.696], [4.626, 4.905, 10.079], [2.884, 9.235, 9.822], [8.14, 6.524, 9.69], [7.054, 9.508, 6.138], [7.734, 6.762, 13.142], [8.089, 2.824, 9.068], [7.66, 5.119, 12.961], [3.577, 5.791, 7.07], [3.393, 8.225, 10.986], [9.646, 9.429, 8.003], [1.666, 3.479, 5.144], [8.876, 7.9, 10.007], [0.365, 2.667, 7.242], [0.862, 4.481, 10.952], [3.119, 6.671, 10.582], [6.63, 6.561, 6.874], [2.725, 1.775, 6.765], [2.504, 6.864, 6.471], [7.392, 6.573, 8.318], [1.873, 10.023, 12.864], [1.846, 0.48, 11.526], [7.194, 8.342, 13.371], [6.426, 0.661, 8.446], [5.853, 0.251, 9.909], [9.775, 4.35, 10.735], [10.016, 9.482, 6.435], [9.395, 3.806, 5.371], [9.375, 2.933, 10.069], [9.32, 5.433, 9.648], [4.956, 8.512, 11.109], [0.58, 0.2, 6.252], [7.135, 9.284, 12.029], [1.262, 1.297, 7.255], [8.175, 3.65, 7.684], [7.003, 2.709, 5.444], [6.819, 3.483, 9.895], [6.954, 6.08, 10.674], [0.353, 3.848, 6.095], [1.536, 0.612, 8.683], [5.041, 6.431, 7.162], [5.847, 8.324, 14.231], [3.737, 4.37, 6.325], [2.776, 3.832, 13.7], [5.783, 1.675, 5.754], [3.136, 2.977, 5.76], [7.888, 4.542, 14.441], [4.432, 2.27, 5.027], [9.011, 4.674, 12.136], [7.929, 3.869, 6.097], [6.094, 4.686, 10.708], [1.673, 10.283, 10.053], [6.676, 9.743, 7.711], [6.801, 7.912, 5.968], [5.627, 1.62, 7.388], [6.175, 0.134, 5.312], [1.879, 2.69, 14.41], [0.434, 5.36, 6.712], [0.163, 8.031, 6.018], [10.147, 8.468, 9.185], [0.362, 9.368, 10.293], [3.314, 1.408, 16.319], [2.565, 8.594, 12.384], [0.928, 6.899, 6.924], [2.892, 5.455, 8.502], [7.207, 5.324, 5.987], [5.745, 9.952, 11.361], [2.151, 1.334, 15.23], [2.674, 0.226, 14.124], [2.793, 3.554, 12.052], [8.354, 2.887, 15.5], [1.506, 0.088, 21.96], [10.25, 8.194, 23.971], [7.846, 8.869, 18.865], [8.897, 10.231, 19.911], [3.253, 1.505, 22.444], [2.8, 10.334, 19.081], [8.675, 3.054, 18.379], [6.754, 0.135, 23.915], [1.119, 8.28, 18.182], [10.251, 6.754, 22.447], [5.837, 6.057, 18.056], [3.188, 2.048, 20.4], [8.793, 3.718, 20.278], [5.001, 7.868, 22.157], [4.816, 3.281, 18.56], [3.507, 1.574, 18.355], [10.24, 8.986, 16.361], [5.002, 9.341, 23.546], [8.513, 5.34, 21.961], [3.252, 0.136, 23.917], [8.499, 7.866, 22.159], [9.577, 10.455, 14.941], [9.979, 1.677, 20.228], [8.826, 1.056, 16.652], [6.748, 8.194, 23.973], [5.002, 2.619, 22.154], [6.754, 5.384, 23.916], [5.002, 4.091, 23.544], [10.023, 5.095, 17.75], [10.45, 10.303, 18.387], [10.255, 5.385, 23.921], [3.252, 5.386, 23.918], [3.253, 8.196, 23.971], [8.513, 0.088, 21.961], [1.504, 5.338, 21.962], [10.254, 0.134, 23.918], [1.681, 9.079, 20.144], [1.592, 5.022, 13.246], [8.502, 2.617, 22.158], [3.011, 7.532, 16.84], [6.66, 2.74, 16.43], [3.079, 7.765, 20.392], [1.502, 7.866, 22.16], [1.112, 6.115, 17.182], [5.238, 5.042, 19.734], [3.251, 6.756, 22.446], [6.75, 6.755, 22.447], [1.502, 9.341, 23.546], [6.283, 4.473, 12.331], [6.528, 6.668, 20.358], [1.686, 2.661, 18.319], [5.007, 0.092, 21.96], [10.254, 2.944, 23.968], [8.503, 9.34, 23.546], [6.75, 2.945, 23.97], [1.505, 2.617, 22.157], [1.505, 4.09, 23.546], [10.343, 1.84, 17.77], [3.254, 2.944, 23.97], [5.337, 0.758, 18.03], [1.985, 3.654, 20.165], [6.751, 1.507, 22.445], [10.213, 8.88, 20.579], [3.26, 5.038, 19.851], [8.506, 4.09, 23.545], [6.566, 2.294, 18.416], [7.213, 1.058, 20.031], [7.589, 6.914, 18.548], [10.254, 1.503, 22.444], [5.003, 5.341, 21.96], [10.104, 3.57, 16.418], [8.585, 1.502, 14.138], [5.057, 0.401, 12.408], [0.182, 4.312, 19.656], [0.747, 0.989, 15.957], [5.489, 0.487, 14.809], [0.231, 9.192, 17.57], [6.8, 3.756, 20.06], [0.43, 9.744, 13.555], [4.057, 4.208, 14.478], [4.951, 6.244, 15.573], [8.387, 8.967, 14.326], [1.854, 7.265, 17.358], [8.704, 6.308, 16.914], [5.172, 9.173, 19.609], [10.371, 6.898, 14.494], [3.541, 5.68, 9.718], [8.804, 5.634, 19.372], [1.718, 4.399, 11.979]]}, "structure_after_r2SCAN": {"cell_angstrom": [10.5, 10.5, 29.0], "elements": "O O O O O Si Si O Si Si Si Si O O O O O O Si O O O Si O Si Si O Si Si O O O O O O Si O O O O Si O O O O Si Si Si O O O Si Si Si O O O O O O O Si O O O Si O O Si Si O O Hf O O O Hf Hf O O O O Hf O O Hf O O Hf O Hf O O O Hf O O O O O Hf Hf O O O O O O O Hf O O O O O O O Hf Hf Hf Hf O O O O O Hf O O Hf Hf O O Hf Hf O O Hf Hf O Hf Hf O O O O O O Ra B O O O Ra O B O Ra Ra B O B", "tags": "000111011101001011000011101100111010001100010100101011000010011110001111122112112121112111222211122221122222211211121122211122222212112112111221111111111111111111", "positions_angstrom": [[0.65, 7.372, 8.48], [7.923, 1.244, 8.708], [8.606, 9.774, 5.696], [4.648, 4.889, 10.078], [2.9, 9.19, 9.756], [8.154, 6.509, 9.68], [7.054, 9.508, 6.138], [7.789, 6.702, 13.124], [8.095, 2.816, 9.061], [7.74, 5.063, 12.941], [3.577, 5.791, 7.07], [3.437, 8.187, 10.918], [9.646, 9.429, 8.003], [1.666, 3.479, 5.144], [8.902, 7.877, 10.013], [0.365, 2.667, 7.242], [0.909, 4.453, 10.874], [3.124, 6.63, 10.576], [6.63, 6.561, 6.874], [2.725, 1.775, 6.765], [2.504, 6.864, 6.471], [7.392, 6.573, 8.318], [1.995, 9.988, 12.812], [1.937, 0.455, 11.486], [7.254, 8.291, 13.338], [6.426, 0.661, 8.446], [5.869, 0.233, 9.895], [9.822, 4.333, 10.681], [10.016, 9.482, 6.435], [9.395, 3.806, 5.371], [9.394, 2.916, 10.039], [9.337, 5.42, 9.611], [5.012, 8.427, 10.973], [0.58, 0.2, 6.252], [7.159, 9.214, 11.984], [1.262, 1.297, 7.255], [8.175, 3.65, 7.684], [7.003, 2.709, 5.444], [6.826, 3.461, 9.884], [6.983, 6.047, 10.668], [0.353, 3.848, 6.095], [1.536, 0.612, 8.683], [5.041, 6.431, 7.162], [5.933, 8.285, 14.214], [3.737, 4.37, 6.325], [2.824, 3.73, 13.61], [5.783, 1.675, 5.754], [3.136, 2.977, 5.76], [8.005, 4.462, 14.411], [4.432, 2.27, 5.027], [9.09, 4.658, 12.099], [7.929, 3.869, 6.097], [6.114, 4.661, 10.71], [1.714, 10.258, 10.03], [6.676, 9.743, 7.711], [6.801, 7.912, 5.968], [5.627, 1.62, 7.388], [6.175, 0.134, 5.312], [1.967, 2.583, 14.362], [0.434, 5.36, 6.712], [0.163, 8.031, 6.018], [10.157, 8.472, 9.186], [0.392, 9.359, 10.289], [3.488, 1.311, 16.246], [2.648, 8.557, 12.322], [0.928, 6.899, 6.924], [2.892, 5.455, 8.502], [7.207, 5.324, 5.987], [5.766, 9.868, 11.307], [2.305, 1.237, 15.174], [2.816, 0.142, 14.07], [2.81, 3.44, 11.96], [8.549, 2.808, 15.462], [1.74, -0.2, 21.868], [10.485, 7.905, 23.878], [8.09, 8.592, 18.791], [9.115, 9.97, 19.81], [3.488, 1.216, 22.351], [3.019, 10.079, 19.013], [8.876, 2.797, 18.317], [6.989, -0.153, 23.822], [1.296, 8.078, 18.08], [10.486, 6.465, 22.354], [6.073, 5.807, 17.98], [3.423, 1.776, 20.327], [9.021, 3.48, 20.18], [5.236, 7.58, 22.064], [5.041, 2.995, 18.528], [3.745, 1.305, 18.261], [10.46, 8.821, 16.231], [5.237, 9.053, 23.453], [8.748, 5.051, 21.868], [3.487, -0.153, 23.824], [8.734, 7.577, 22.066], [9.709, 10.354, 14.873], [10.224, 1.426, 20.172], [9.002, 0.9, 16.596], [6.983, 7.906, 23.881], [5.236, 2.331, 22.061], [6.988, 5.096, 23.823], [5.237, 3.802, 23.451], [10.336, 4.94, 17.672], [10.628, 10.091, 18.288], [10.49, 5.096, 23.828], [3.487, 5.098, 23.826], [3.488, 7.907, 23.878], [8.748, -0.2, 21.868], [1.739, 5.05, 21.869], [10.489, -0.155, 23.826], [1.905, 8.808, 20.036], [1.627, 4.9, 13.186], [8.737, 2.328, 22.066], [3.303, 7.416, 16.87], [6.868, 2.592, 16.385], [3.29, 7.483, 20.303], [1.736, 7.578, 22.067], [1.374, 5.966, 17.022], [5.466, 4.776, 19.622], [3.485, 6.467, 22.353], [6.984, 6.467, 22.354], [1.737, 9.052, 23.453], [6.36, 4.417, 12.322], [6.782, 6.383, 20.288], [1.923, 2.396, 18.257], [5.242, -0.196, 21.868], [10.489, 2.656, 23.875], [8.737, 9.051, 23.453], [6.985, 2.657, 23.877], [1.74, 2.328, 22.064], [1.739, 3.802, 23.453], [10.554, 1.64, 17.708], [3.489, 2.656, 23.878], [5.568, 0.504, 17.91], [2.211, 3.365, 20.082], [6.986, 1.218, 22.352], [10.44, 8.633, 20.498], [3.488, 4.751, 19.791], [8.74, 3.802, 23.452], [6.792, 2.025, 18.328], [7.449, 0.791, 19.972], [7.83, 6.64, 18.481], [10.488, 1.215, 22.351], [5.238, 5.052, 21.867], [10.317, 3.402, 16.389], [8.773, 1.451, 14.092], [5.014, 0.272, 12.337], [0.424, 4.037, 19.54], [0.922, 0.84, 15.915], [5.655, 0.465, 14.724], [0.421, 8.993, 17.456], [7.04, 3.517, 19.978], [0.545, 9.707, 13.479], [4.122, 4.124, 14.342], [5.169, 6.094, 15.456], [8.472, 8.92, 14.253], [2.112, 7.115, 17.271], [8.955, 6.082, 16.853], [5.392, 8.844, 19.454], [10.441, 6.822, 14.346], [3.557, 5.655, 9.713], [9.098, 5.421, 19.312], [1.748, 4.3, 11.912]]}, "run_times": ["melt and quench of 2 cells with the learned potential PET-MAD, 64 runs (162 atoms): 3,363 to 5,382 s each on 4 vCPUs (AMD EPYC).", "r²SCAN relaxation, 128 runs (162 atoms): 277 to 1,927 s each on 16 vCPUs (AMD EPYC, Intel Xeon).", "HSE06 single point, 4 runs (162 atoms): 402 to 919 s each on 16 vCPUs (AMD EPYC, Intel Xeon)."]}